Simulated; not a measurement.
{"material": "amorphous Sb₁₅Si₁₅Se₇₀", "family": "infrared chalcogenide glasses", "design": {"base": "Se", "second": "Si", "second_percent": 15, "third": "Sb", "third_percent": 15, "fourth": null, "fourth_percent": 0}, "nominal_atomic_percent": {"Sb": 15.0, "Se": 70.0, "Si": 15.0}, "method": "One cell of this glass, which learned potentials quenched from the melt and DFT then relaxed. One cell's values scatter about the glass's. The melts were cooled under a load, which was chosen to bring six trial glasses near their measured densities. So fast a quench leaves more disorder than a real glass has, and the composition may really crystallise or unmix. VASP then calculated the cells in r²SCAN+rVV10 at one k-point, without spin. A cell counts as relaxed if no force is over 0.15 eV/Å. A learned potential proposes how the ions follow a strain or a field, and directions in which it slides are pinned. That can leave one cell's modulus a fifth too high. The moduli are Voigt's averages, an upper bound. Neighbours are counted within 0.4 Å of the sum of their covalent radii but not across four-membered rings, and their means are over the atoms. The mean bond length averages each kind of bond's median. The formation energy is from the elements' crystals and molecules, whose runs had their own cutoff and k-meshes, with no correction. The electrons' responses are plain r²SCAN's. The spectrum is of independent electrons on a finer mesh, with the empty bands raised by HSE06's shift. Tauc's line is fitted where α is 100,000 to 400,000 per cm. The index is at 1550 nm, from that spectrum alone. The index leaves out the defects' absorption, below the Tauc gap or under 0.25 eV in r²SCAN. A nearly gapless cell's index can be a fifth from the others'.", "check_against_measurements": {"summary": "Against measurements on chalcogenide films and glasses, this method's mean error, and its root-mean-square error in a change, were: density 3% low and 4% (32 cases, and 1 with no value); Young's modulus 14% low and 20% (32 cases); index 7% high and 11% (18 cases); dielectric constant κ 4% high and 24% (8 cases, and 2 with no value); Tauc gap 22% low and 29% (27 cases). Over amorphous materials of all sorts, they were 1% high and 2% for 50 bond lengths, and 1% high and 13% for 53 coordination numbers. Between like materials the Tauc gap did no better than predicting no change. There were too few cases to judge dielectric constant κ. No formation energy or thermal conductivity was compared.", "properties": {"density": {"bar": "met", "least_change_taken_as_resolved": "10%"}, "Young's modulus": {"bar": "missed, with an error in a change of 20%, against a bar of 13% and 44% for predicting no change", "least_change_taken_as_resolved": "22%"}, "refractive index": {"bar": "missed, with an error in a change of 11%, against a bar of 3.5% and 22% for predicting no change", "least_change_taken_as_resolved": "13%"}, "mean bond length": {"bar": "missed, with an error in a change of 2.7% among films, against a bar of 2% and 22% for predicting no change", "least_change_taken_as_resolved": "4%"}, "mean coordination number": {"bar": "missed, with an error in a change of 13% (15% among films), against a bar of 10% and 69% for predicting no change", "least_change_taken_as_resolved": "17%"}}, "failed": {"Tauc gap, between like materials": "an error in a change of 29%, against a bar of 9% and 24% for predicting no change"}}, "atoms_in_the_cell": {"Sb": 16, "Se": 72, "Si": 15}, "density_g_per_cm3": 4.233, "youngs_modulus_gpa": 12.65, "mean_coordination": 2.505, "mean_bond_length_angstrom": 2.438, "formation_energy_ev_per_atom": -0.233, "refractive_index": 2.61, "tauc_gap_ev": 1.717, "bulk_modulus_gpa": 9.747, "shear_modulus_gpa": 4.927, "hse06_gap_between_levels_at_gamma_ev": 0.514, "failures": ["It gave no response to a field. Its ε∞ was very uneven or far too large, as a level in the gap can make it, and is left out."], "structure_from_the_learned_potential": {"cubic_cell_side_angstrom": 14.435, "positions_angstrom": {"Sb": [[5.19, 11.941, 9.235], [3.93, 1.187, 5.485], [1.896, 14.066, 14.194], [11.292, 10.145, 0.9], [12.829, 3.508, 2.2], [11.571, 1.455, 13.657], [1.037, 12.422, 8.973], [5.682, 4.149, 4.786], [7.73, 0.296, 7.896], [9.214, 8.127, 6.381], [2.443, 12.399, 4.442], [9.357, 3.757, 1.701], [5.908, 10.503, 13.735], [3.779, 3.051, 12.897], [0.342, 8.164, 1.938], [6.107, 12.093, 5.002]], "Se": [[7.8, 11.286, 7.062], [1.201, 0.276, 2.221], [11.415, 4.278, 0.027], [3.991, 11.022, 6.089], [14.259, 10.79, 1.31], [0.622, 5.33, 2.345], [5.218, 14.212, 7.853], [4.881, 5.684, 8.294], [10.857, 12.163, 9.654], [11.314, 6.565, 6.516], [0.454, 6.951, 8.955], [2.167, 6.222, 5.741], [8.276, 9.33, 10.595], [11.563, 8.415, 9.75], [7.199, 2.835, 8.361], [6.109, 9.886, 3.626], [13.632, 6.669, 12.425], [3.209, 0.935, 10.454], [0.351, 3.412, 7.145], [4.324, 13.808, 3.33], [2.705, 4.939, 11.249], [11.527, 9.86, 12.77], [4.074, 4.984, 0.232], [11.801, 7.554, 1.055], [8.725, 5.817, 9.133], [10.801, 13.594, 6.167], [10.633, 2.968, 7.253], [2.645, 8.896, 3.005], [2.624, 3.019, 4.067], [5.86, 3.21, 11.275], [3.617, 3.108, 7.657], [5.167, 6.222, 3.336], [10.904, 1.122, 1.647], [4.193, 0.663, 0.137], [5.287, 8.25, 0.437], [13.67, 8.005, 4.481], [5.52, 8.052, 8.36], [0.765, 1.869, 13.223], [7.551, 0.284, 1.026], [8.626, 9.6, 0.783], [1.598, 8.54, 10.3], [1.634, 8.556, 13.933], [13.399, 13.983, 2.472], [4.666, 9.887, 11.427], [12.276, 0.879, 10.5], [7.816, 5.744, 0.768], [13.516, 11.797, 3.32], [14.275, 11.943, 11.252], [9.2, 1.683, 12.416], [9.878, 6.452, 12.51], [6.226, 6.523, 11.731], [13.37, 4.245, 5.42], [1.76, 14.317, 6.094], [9.232, 11.878, 3.566], [6.098, 13.531, 12.505], [8.149, 4.936, 5.306], [7.783, 2.34, 14.074], [13.252, 0.381, 8.414], [0.955, 1.257, 10.946], [12.27, 4.637, 9.701], [3.541, 13.064, 11.044], [11.065, 9.978, 6.359], [9.313, 7.949, 3.768], [13.768, 11.474, 7.227], [8.117, 13.243, 13.863], [6.252, 2.837, 2.574], [11.087, 4.78, 3.529], [7.322, 12.756, 10.61], [11.608, 13.146, 13.31], [2.313, 10.086, 8.691], [3.803, 11.463, 0.489], [7.936, 1.156, 5.349]], "Si": [[6.174, 8.395, 10.498], [13.024, 6.715, 10.226], [12.312, 13.092, 11.186], [8.29, 9.822, 3.005], [2.254, 3.974, 6.106], [12.108, 12.862, 7.877], [8.484, 3.05, 6.498], [9.667, 11.634, 5.805], [4.826, 5.122, 10.561], [0.227, 5.997, 4.522], [11.707, 7.64, 13.212], [9.619, 7.451, 10.486], [10.676, 5.097, 8.128], [3.28, 9.242, 0.859], [5.882, 4.898, 1.608]]}}, "structure_relaxed_by_dft": {"cubic_cell_side_angstrom": 14.674, "positions_angstrom": {"Sb": [[5.488, 12.173, 9.318], [3.988, 1.39, 5.762], [2.062, 14.354, 14.387], [11.409, 9.863, 1.231], [12.384, 2.919, 1.999], [11.364, 1.084, 13.704], [1.026, 12.617, 9.253], [5.625, 4.314, 4.932], [7.946, 0.51, 8.044], [9.568, 8.301, 6.528], [2.546, 12.706, 4.813], [9.104, 3.638, 1.649], [6.233, 10.565, 13.735], [3.849, 3.107, 13.053], [0.861, 8.723, 2.228], [6.313, 12.297, 5.188]], "Se": [[8.079, 11.456, 7.215], [1.408, 0.378, 2.143], [11.183, 4.026, 14.648], [4.188, 11.277, 6.341], [14.505, 10.97, 1.373], [0.959, 6.124, 2.293], [5.496, 14.404, 7.862], [4.775, 5.865, 8.534], [11.092, 12.441, 9.622], [11.583, 6.647, 6.623], [0.41, 7.12, 9.221], [2.193, 6.386, 6.005], [8.403, 9.429, 10.824], [11.728, 8.581, 10.026], [7.117, 2.988, 8.376], [6.315, 9.986, 3.895], [13.81, 6.764, 12.671], [3.387, 0.934, 10.566], [14.559, 3.691, 6.814], [4.402, 14.069, 3.666], [2.736, 4.959, 11.437], [11.744, 9.878, 13.311], [4.079, 4.993, 0.208], [11.975, 7.307, 1.111], [8.922, 6.018, 9.255], [11.086, 13.794, 6.148], [10.685, 3.171, 7.422], [3.127, 9.469, 3.109], [2.625, 3.134, 4.233], [5.928, 3.286, 11.44], [3.269, 3.192, 7.865], [5.107, 6.31, 3.368], [10.777, 0.748, 1.514], [4.411, 0.779, 14.495], [5.506, 8.362, 0.348], [14.251, 8.549, 4.54], [5.775, 8.081, 8.495], [0.91, 1.839, 13.296], [7.26, 0.139, 1.039], [8.792, 9.693, 0.972], [1.593, 8.703, 10.543], [1.845, 8.811, 14.413], [13.846, 14.28, 2.077], [4.822, 10.025, 11.532], [12.59, 0.862, 10.722], [7.792, 5.725, 0.841], [13.686, 12.252, 3.219], [14.376, 12.039, 11.446], [8.955, 1.343, 12.58], [9.999, 6.546, 12.737], [6.299, 6.608, 11.911], [13.81, 4.592, 4.78], [1.938, 14.649, 6.466], [9.402, 12.018, 3.694], [6.246, 13.531, 12.602], [8.121, 5.127, 5.406], [7.578, 2.132, 14.209], [13.47, 0.49, 8.549], [1.092, 1.126, 11.042], [12.441, 4.802, 9.903], [3.857, 13.337, 11.19], [11.38, 10.177, 6.45], [9.6, 8.112, 3.908], [14.109, 11.833, 7.332], [8.102, 13.224, 14.366], [6.2, 2.913, 2.739], [10.844, 4.155, 3.614], [7.613, 12.95, 10.731], [11.369, 13.131, 13.218], [2.328, 10.295, 9.002], [4.298, 11.705, 0.363], [8.207, 1.297, 5.496]], "Si": [[6.303, 8.487, 10.664], [13.203, 6.876, 10.475], [12.474, 13.271, 11.255], [8.467, 9.946, 3.205], [2.046, 4.087, 6.225], [12.397, 13.202, 7.919], [8.535, 3.262, 6.618], [9.931, 11.813, 5.93], [4.875, 5.229, 10.767], [0.482, 6.446, 4.501], [11.871, 7.63, 13.546], [9.792, 7.575, 10.717], [10.88, 5.28, 8.3], [3.675, 9.563, 0.868], [5.812, 4.935, 1.684]]}}, "run_times": ["melt and quench on a learned NEP in LAMMPS, and an anneal on PET-MAD-S 1.6, 6 runs (97 to 103 atoms): 1,085 to 1,281 s each on 4 vCPUs (AMD EPYC).", "r²SCAN+rVV10 relaxation in VASP, 6 runs (97 to 103 atoms): 387 to 2,423 s each on 16 vCPUs (AMD EPYC, Intel Xeon).", "r²SCAN response to a field in VASP, with no result, 2 runs: 55 to 101 s each on 16 vCPUs (Intel Xeon).", "r²SCAN+rVV10 elastic constants in VASP, 6 runs (97 to 103 atoms): 875 to 1,095 s each on 16 vCPUs (AMD EPYC, Intel Xeon).", "HSE06 levels in VASP, 4 runs (97 to 103 atoms): 191 to 236 s each on 16 vCPUs (AMD EPYC, Intel Xeon).", "r²SCAN optical spectrum in VASP, 4 runs (97 to 103 atoms): 455 to 944 s each on 16 vCPUs (AMD EPYC, Intel Xeon).", "r²SCAN response to a field in VASP, 2 runs (103 atoms): 1,766 to 3,184 s each on 16 vCPUs (AMD EPYC, Intel Xeon).", "r²SCAN+rVV10 force constants in VASP, 2 runs (103 atoms): 407 to 771 s each on 16 vCPUs (AMD EPYC, Intel Xeon)."]}